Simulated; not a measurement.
{"formula": "BaLaInO4", "space_group": "P2_1/c", "property": "relaxed structure and formation energy", "method": {"name": "r²SCAN", "program": "dft", "known_error": "On oxides and halides in our tests, it missed measured formation enthalpies by 0.07 eV per atom and volumes by 1% on average. Its competing phases and elements may have used one too. Put on one zero, their energies agreed within 0.13 meV per atom in nine of ten, but about one magnetic run in fifty ended in another state."}, "notes": ["A learned potential took the relaxation's first steps, and DFT finished it. No distortion of lower symmetry was looked for, except any that an order of spins or orbitals brings, so the crystal may be unstable against one.", "The hull is built from a list of measured and predicted phases of these elements, in the same method. Most of those were relaxed by a learned potential and then loosely by DFT, which in a few left the potential's cell as it was.", "A label such as O1 counts that element's sites, in the structure's order.", "The formation energy is relative to bcc Ba, double hcp La, tetragonal In and O₂ molecules.", "The gap in r²SCAN is typically 20 to 30% too narrow, by our tests."], "values": {"formation_energy_eV_per_atom": -2.82, "energy_above_hull_meV_per_atom": 0, "cohesive_energy_eV_per_atom": 5.64, "band_gap_eV": 3.41, "gap_is_direct": false, "least_direct_gap_eV": 3.48, "density_g_per_cm3": 6.62, "volume_Å3_per_atom": 16.31, "magnetic_order": "none", "dimensions_of_bonding": 3, "is_polar": false, "nearest_neighbours_Å": {"In–O": 2.11, "La–O": 2.34, "Ba–O": 2.69}, "neighbours": {"Ba": "11 O at 2.69 to 3.46 Å and 2 In at 3.43 and 3.50 Å", "La": "7 O (6 at 2.34 to 2.62 and 1 at 2.95 Å)", "In": "6 O at 2.11 to 2.31 Å [InO₆ octahedron, angles 78 to 95°]", "O1": "2 In at 2.15 Å (166° apart) and 4 Ba at 2.69 to 3.19 Å", "O2": "2 In at 2.11 and 2.12 Å (161° apart), 1 La at 2.48 Å and 3 Ba (1 at 2.75, 1 at 2.88 and 1 at 3.41 Å)", "O3": "1 In at 2.26 Å, 3 La (1 at 2.34, 1 at 2.52 and 1 at 2.95 Å) and 2 Ba at 2.98 and 3.40 Å", "O4": "1 In at 2.31 Å, 3 La (1 at 2.35, 1 at 2.46 and 1 at 2.62 Å) and 2 Ba at 3.40 and 3.46 Å"}, "shortest_distances_of_other_pairs_Å": {"La–In": 3.26, "La–La": 3.76}, "lowest_mixture_of_other_formulas": [{"formula": "BaLa2In2O7", "space_group": "P4_2/mnm", "share_of_atoms": 0.686, "formation_energy_eV_per_atom": -2.817, "structure_is_from": "the Materials Project"}, {"formula": "Ba3LaInO6", "space_group": "R-3c", "share_of_atoms": 0.314, "formation_energy_eV_per_atom": -2.82, "structure_is_by_analogy": true}], "energy_above_that_mixture_meV_per_atom": -2}, "structure": {"cell": {"a": 9.178, "b": 6.134, "c": 8.33, "beta": 103.15}, "sites": [["Ba", "4e", 0.1443, 0.2494, 0.0277], ["La", "4e", 0.4506, 0.7482, 0.6094], ["In", "4e", 0.1657, 0.7463, 0.2931], ["O", "4e", 0.0116, 0.0122, 0.226], ["O", "4e", 0.1756, 0.6947, 0.0456], ["O", "4e", 0.3518, 0.0001, 0.8676], ["O", "4e", 0.3773, 0.5374, 0.8302]], "relaxed_in": "r²SCAN", "before_relaxation": {"source": "a guess, made by putting other elements into another crystal's structure, and relaxing or resizing it with learned potentials", "space_group": "P2_1/c", "cell": {"a": 9.165, "b": 6.128, "c": 8.351, "beta": 103.3}, "sites": [["Ba", "4e", 0.1444, 0.2488, 0.0258], ["La", "4e", 0.4514, 0.7485, 0.608], ["In", "4e", 0.1658, 0.7443, 0.294], ["O", "4e", 0.0154, 0.0152, 0.2254], ["O", "4e", 0.1778, 0.6892, 0.0471], ["O", "4e", 0.3468, 0.0068, 0.874], ["O", "4e", 0.3811, 0.5457, 0.8308]]}}, "notes_on_the_results": {"notes": ["Through its 11 O, Ba shares faces with 4 Ba, 2 La and 6 In, edges with 2 La, and corners with 6 Ba and 5 La. Through its 7 O, La shares faces with 2 Ba and 2 In, edges with 2 Ba and 6 La, and corners with 5 Ba and 2 In. Through its 6 O, In shares faces with 6 Ba and 2 La, and corners with 2 La and 4 In (In–O–In 161 to 166°).", "Learned potentials relaxed some other structures of this formula and put them higher, and DFT didn't calculate them, so one may still be lower. The nearest is in space group Pca2_1, and is estimated to lie about 35 meV per atom higher.", "The relaxed crystal is itself among the listed phases, one built by analogy with a form of BaNdInO₄.", "No moments survive from a start with parallel spins.", "The band gap is indirect, from the zone-boundary point k = (0.5, 0, 0) to Γ. The least direct gap lies at Γ. Here k is in the reciprocal axes of the conventional cell."]}, "run_times": {"relaxation_and_ground_state": ["The learned potential PET-MAD, first guess at the structure, which DFT may not use (28 atoms): 13 s on 4 vCPUs (AMD EPYC).", "r²SCAN single point, 2 runs (28 atoms): 18 s (24 k-points, spin-polarised) and 18 s (90 k-points) on 16 vCPUs (AMD EPYC).", "r²SCAN relaxation (28 atoms, 24 k-points, 6 steps): 13 s on 16 vCPUs (AMD EPYC).", "r²SCAN single point with band energies, 3 runs (28 atoms, 24 k-points): from 14 s (bands at 20 k-points) to 37 s (bands at 76 k-points) on 16 vCPUs (AMD EPYC), summing to 65 s.", "Together these used 31 vCPU-minutes."]}}